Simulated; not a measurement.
{"formula": "Zn2SnGeN4", "space_group": "Pmn2_1", "property": "refractive index and optical absorption", "method": {"name": "r²SCAN by independent particles, moved to HSE06's gap, without excitons, local fields, phonons or spin–orbit coupling", "program": "dft", "known_error": "In our tests on 54 crystals with direct gaps over 1.2 eV, it missed the refractive index measured below the gap by 3% on average, while Abbe numbers were about a quarter too high, and absorption near the edge was often only half the measured."}, "notes": ["The onsets share the error of HSE06's gap. In our tests on 150 semiconductors to which it gave 1 to 4 eV, HSE06 missed the measured gap by 0.3 eV on average, and was up to about 1 eV too narrow in ionic ones."], "caution": "Some of these results are doubtful; see the notes after them.", "structure": {"cell": {"a": 6.487, "b": 5.702, "c": 5.335}, "sites": [["Zn", "4b", 0.2491, 0.1661, 0], ["Sn", "2a", 0, 0.341, 0.5004], ["Ge", "2a", 0, 0.6719, 0.0016], ["N", "2a", 0, 0.3608, 0.8885], ["N", "2a", 0, 0.674, 0.3506], ["N", "4b", 0.2339, 0.8284, 0.8833]], "relaxed_in": "r²SCAN", "starting_structure": "a calculated one from the Alexandria database"}, "values": {"refractive_index_at_long_wavelengths": 2.36, "electronic_permittivity": 5.59, "refractive_index_at_589_nm": 2.61, "refractive_index_at_589_nm_by_polarisation": {"along a": 2.61, "along b": 2.59, "along c": 2.63}, "birefringence_at_long_wavelengths": 0.037, "birefringence_at_589_nm": 0.034, "abbe_number": null, "onset_of_direct_absorption_at_1_per_μm_eV": 2.01, "onset_above_band_gap_eV": 0.07, "onset_of_direct_absorption_at_10_per_μm_eV": 3.25, "direct_absorption_at_589_nm_per_μm": 1.5, "efficiency_of_an_ideal_solar_cell_0.5_μm_thick_by_direct_absorption_percent": 21.5}, "ground_state": {"method": "r²SCAN", "program": "dft", "energy_above_hull_meV_per_atom": 11, "magnetic_order": "none"}, "notes_on_the_results": {"notes": ["Every transition is moved up by 0.90 eV, which makes the least direct gap 1.94 eV, as in HSE06. That is also its band gap.", "The transition across r²SCAN's least direct gap, at Γ, is allowed: its Kane energy 2|p|²/m is 2.2 eV, as a mean over polarisations (6.6 along a, 0.00 along b and 0.00 along c).", "Some polarisation reaches 1 per μm at 1.95 eV, and at 2.17 eV all of them do, a spread of 0.22 eV. By axis, it is first reached at 1.95 eV along a, 2.15 eV along b and 2.17 eV along c.", "Light of 589 nm lies above the direct gap, so the index there is the real part of a complex one, which we haven't tested and which can change fast with the wavelength. The mean index rises by 0.0214 from 656 to 486 nm, for an Abbe number of 75.2, which doesn't count, since the crystal absorbs at or near those wavelengths.", "Sunlight (AM1.5G) offers 16.1 mA/cm² above the band gap of 1.94 eV, of which a film 500 nm thick on a mirror, with no reflection at its front, absorbs 14.3. With only the radiative loss of a perfect absorber with that gap, a film's efficiency would be 21.5%.", "The remaining notes are on the crystal's structure and ground state.", "At its size, the gap in r²SCAN is typically 20 to 40% too narrow, by our tests, and can be under half the real one."]}, "run_times": {"this_property": ["HSE06 single point with band energies (16 atoms, 5×5×5 k-mesh, bands at 1 k-point): 74 s on 16 vCPUs (AMD EPYC).", "r²SCAN single point with independent-particle optics, 2 runs (16 atoms, 96 k-points): 28 s (1 k-point for the optics, 21 empty bands) and 11 min (45 empty bands) on 4 vCPUs (Intel Xeon).", "Together these used 64 vCPU-minutes."]}}